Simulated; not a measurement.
{"fragment": "Al(CH3)", "formula": "AlCH3", "face": "Cu(111)", "about": "Part of a network of reactions for the thermal atomic layer deposition of Cu on itself. The slab was cut from the crystal at rev-vdW-DF2's lattice (a = 3.608 Å), and is 6.2 Å thick, with its lowest 50% of atoms held. In rev-vdW-DF2's tests of this slab with Cl, CO and an adatom, a finer k-mesh than the energies' moved an energy of adsorption by up to 0.02 eV (1.4%), a wider cell (where the site was the same) by 0.03 eV (2.2%), and more held layers by 0.04 eV (3.0%), where the percentages are of those energies' mean size.", "method": "Plane-wave PAW DFT. rev-vdW-DF2 made the structures and vibrations, from starts that learned potentials proposed, and r²SCAN+rVV10, optB88-vdW and RPBE are single points on those structures. optB88-vdW is close kin to rev-vdW-DF2, so their agreement shows little, and RPBE has no dispersion, so it binds large fragments too weakly. A star marks what is adsorbed. Each fragment is alone in its cell on a clean face, where a film that grows is crowded and rough. Energies are electronic, with no zero-point energy unless they say so. The slab is Cu64, with its lowest 32 atoms held, in a cell of 0.90 nm² by 22.5 Å, with a dipole correction. Its k-mesh is 2×2 shifted for structures and 4×4 shifted for energies, which are extrapolated from a Gaussian smearing of 0.2 eV. Each energy had a search for lower electronic states. rev-vdW-DF2's also tested for a magnet, and the other methods have spin only where it found one. Free molecules and solids were relaxed in rev-vdW-DF2 too, in cells and meshes of their own, and each method has one cutoff for them and the slab. Atoms count as bonded within 1.22 times the sum of their covalent radii plus 0.1 Å, and hollows of different stacking aren't told apart. Wavenumbers are with the slab held still, so by the reduced mass the stretch of a bond to one of its atoms is too low, by up to about half where that atom is much the lighter.", "search": "The learned potential PET-MAD relaxed 40 starts, which were made by docking it at random sites. It then tried 16 changes to the lowest. Another learned potential relaxed 96 more starts. DFT relaxed 2 of the proposed structures.", "known_errors": ["Against 9 binding energies of H, O and small molecules on Ru, Rh and Ir, derived from measurements, the mean absolute error was 0.33 eV (29% of the mean size) in rev-vdW-DF2, 0.49 (43%) in r²SCAN+rVV10, 0.33 (29%) in optB88-vdW and 0.29 (25%) in RPBE. In rev-vdW-DF2, all of them were too strong. RPBE's error is mostly that of NH₃ and two alkanes, which it binds too weakly or not at all. In rev-vdW-DF2, 7 differences between them of over 0.2 eV (0.61 on average) were 25% off, and 100% had the right sign. So rev-vdW-DF2 missed our pass mark (0.2 eV and 25%, with differences under 50% off and 85% right in sign). Trends between faces are barely tested. No measured case had a halogen, a precursor or a large ligand, or was on Mo or a compound.", "In all 26 whole reactions that were checked against tabulated enthalpies (of metal halides, carbonyls and RuO₄), all four methods put the way from the gaseous precursor to the film too far uphill, by a mean 1.6 to 1.9 eV a molecule (47% to 57% of the mean size). Their spread doesn't show this error, and how it's shared among the steps is unknown.", "A random 75 early fragments were searched again, about three times as hard and from another seed. In rev-vdW-DF2 that found a state over 0.1 eV lower (3% of a mean formation energy) in 6 of them, by at most 0.8 eV. The larger ones among them had had about 50 to 65 starts on PET-MAD, where later ones have 112."], "formation_energy_eV": {"reaction": "Al(solid) + CH4(g) → Al(CH3)* + 0.5 H2(g)", "rev-vdW-DF2": -0.11, "r²SCAN+rVV10": -0.14, "optB88-vdW": -0.22, "RPBE": 0.22, "range": "0.44 eV, 255% of their mean size (0.11 eV without RPBE)", "signs": "differ, but only by RPBE's"}, "in_rev-vdW-DF2": {"bonded": "Al to 3 Cu", "bonds_to_the_slab_Å": {"Al1–Cu(s)": [2.42, 2.42, 2.44]}, "own_bonds_Å": {"Al1–C2": 1.95, "C2–H3": 1.1, "C2–H4": 1.1, "C2–H5": 1.1}, "bader_charge_e": 0.97, "bader_charges_e": {"Al1": 1.66, "C2": -0.75, "H3": 0.02, "H4": 0.02, "H5": 0.02}, "work_function_eV": {"clean": 5.02, "with_it": 4.56}, "d_band_centre_of_the_bonded_atoms_when_clean_eV": -2.44, "largest_move_of_a_slab_atom_Å": 0.05, "wavenumbers_cm-1": "29 60 66 116 124 226 616 617 644 1164 1391 1391 2934 3018 3018", "structure_Å": "Al1 0.00 0.00 1.90; C2 0.00 0.00 3.86; H3 1.03 -0.04 4.24; H4 -0.56 -0.87 4.24; H5 -0.48 0.91 4.24; Cu(s) 1.27 0.77 -0.01; Cu(s) -1.32 0.76 0.00; Cu(s) -0.03 -1.49 -0.01"}, "run_times": ["a search for a fragment's poses with the learned potential PET-MAD (69 atoms): 196 s on 16 vCPUs (AMD EPYC).", "relaxations with a learned potential, and not DFT (69 atoms): 13 s on one shared H100.", "rev-vdW-DF2 relaxation of a slab, 3 runs (64 to 69 atoms): 33 to 217 s each on 16 vCPUs (AMD EPYC, Intel Xeon).", "rev-vdW-DF2 single point on a slab, with a search for lower electronic states, 3 runs (64 to 69 atoms): 61 to 485 s each on 16 vCPUs (AMD EPYC, Intel Xeon).", "r²SCAN+rVV10 single point on a slab, with a search for lower electronic states, 2 runs (64 to 69 atoms): 156 to 394 s each on 16 vCPUs (AMD EPYC, Intel Xeon).", "optB88-vdW single point on a slab, with a search for lower electronic states, 2 runs (64 to 69 atoms): 46 to 51 s each on 16 vCPUs (AMD EPYC).", "RPBE single point on a slab, with a search for lower electronic states, 2 runs (64 to 69 atoms): 42 to 54 s each on 16 vCPUs (AMD EPYC).", "rev-vdW-DF2 force constants of an adsorbate by finite differences in the DFT code (69 atoms): 430 s on 16 vCPUs (AMD EPYC)."]}